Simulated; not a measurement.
{"material": "amorphous Sn₆₅Hf₂₁Ge₁₄ oxide", "family": "amorphous oxide semiconductors", "design": {"base": "Sn", "second": "Hf", "second_percent": 21, "third": "Ge", "third_percent": 14, "fourth": null, "fourth_percent": 0}, "nominal_atomic_percent": {"Ge": 4.67, "Hf": 7.0, "O": 66.67, "Sn": 21.67}, "method": "One cell of this glass, which learned potentials quenched from the melt and DFT then relaxed. One cell's values scatter about the glass's. Springs kept the hot anions from pairing. So fast a quench leaves more disorder than a real glass has, and the composition may really crystallise or unmix. VASP then calculated the cells in r²SCAN+rVV10 at one k-point, without spin. A cell counts as relaxed if no force is over 0.15 eV/Å. A learned potential proposes how the ions follow a strain or a field, and directions in which it slides are pinned. That can leave one cell's modulus a fifth too high. The moduli are Voigt's averages, an upper bound. Neighbours are counted within 1.32 times the cation's usual distance to its three nearest anions, and their means are over the cations. The mean bond length averages each kind of bond's median. The formation energy is from the elements' crystals and molecules, whose runs had their own cutoff and k-meshes, with no correction. The electrons' responses are plain r²SCAN's. The spectrum is of independent electrons on a finer mesh, with the empty bands raised by HSE06's shift. Tauc's line is fitted where α is 30,000 to 200,000 per cm, and no gap is given where it ends well below the cells' lowest transitions. The index is at 633 nm, from ε∞ in a finite field, with that spectrum's dispersion.", "check_against_measurements": {"summary": "Against measurements on dense films and bulk glasses of oxides and oxynitrides, this method's mean error, and its root-mean-square error in a change, were: density 1% low and 5% (45 cases); Young's modulus 18% low and 21% (29 cases); index 1% high and 3% (34 cases); dielectric constant κ 3% low and 37% (76 cases); Tauc gap 13% low and 23% (31 cases, and 1 with no value). Over amorphous materials of all sorts, they were 1% high and 2% for 50 bond lengths, and 1% high and 13% for 53 coordination numbers. No formation energy or thermal conductivity was compared.", "properties": {"density": {"bar": "met", "least_change_taken_as_resolved": "12%"}, "Young's modulus": {"bar": "missed, with an error in a change of 21% (23% among films), against a bar of 11% and 64% for predicting no change", "least_change_taken_as_resolved": "26%"}, "refractive index": {"bar": "missed, with an error in a change of 4.1% among films, against a bar of 3.5% and 19% for predicting no change", "least_change_taken_as_resolved": "7%"}, "dielectric constant κ": {"bar": "missed, with an error in a change of 37% (45% among films), against a bar of 15% and 90% for predicting no change", "least_change_taken_as_resolved": "57%"}, "mean bond length": {"bar": "missed, with an error in a change of 2.7% among films, against a bar of 2% and 22% for predicting no change", "least_change_taken_as_resolved": "4%"}, "mean coordination number": {"bar": "missed, with an error in a change of 13% (15% among films), against a bar of 10% and 69% for predicting no change", "least_change_taken_as_resolved": "17%"}}}, "atoms_in_the_cell": {"Ge": 5, "Hf": 7, "O": 68, "Sn": 22}, "density_g_per_cm3": 7.067, "youngs_modulus_gpa": 126.297, "mean_coordination": 5.971, "mean_bond_length_angstrom": 2.052, "formation_energy_ev_per_atom": -2.149, "bulk_modulus_gpa": 107.503, "shear_modulus_gpa": 48.42, "failures": [], "structure_from_the_learned_potential": {"cubic_cell_side_angstrom": 10.778, "positions_angstrom": {"Ge": [[10.133, 5.565, 2.292], [3.725, 0.109, 4.775], [0.271, 10.76, 1.93], [10.318, 8.853, 5.247], [1.499, 7.933, 2.918]], "Hf": [[7.939, 0.677, 2.857], [9.031, 0.805, 6.239], [1.764, 5.345, 4.857], [5.723, 0.989, 7.602], [9.88, 1.379, 9.857], [6.064, 6.774, 7.953], [0.77, 3.653, 7.461]], "O": [[9.768, 7.223, 4.835], [3.065, 7.689, 2.084], [1.643, 9.399, 8.38], [5.575, 10.691, 9.251], [4.109, 2.06, 3.062], [2.934, 10.661, 0.145], [5.254, 6.506, 1.748], [0.767, 2.61, 10.764], [6.12, 0.249, 1.287], [3.914, 5.232, 3.947], [9.547, 4.324, 3.344], [10.744, 2.242, 5.97], [4.737, 8.642, 0.002], [10.039, 8.074, 9.694], [4.459, 6.183, 6.595], [6.768, 3.397, 9.697], [4.904, 8.47, 5.141], [7.312, 7.419, 6.367], [0.831, 6.276, 3.156], [2.47, 7.595, 9.898], [2.555, 4.05, 6.31], [2.53, 3.56, 9.043], [6.59, 7.706, 3.563], [8.367, 5.851, 8.255], [8.416, 4.41, 6.034], [5.522, 3.975, 1.094], [6.646, 10.474, 3.842], [4.786, 2.793, 7.986], [3.354, 0.509, 8.261], [0.974, 1.569, 8.339], [9.742, 3.175, 8.592], [9.965, 8.151, 7.179], [1.49, 3.798, 3.689], [7.516, 1.976, 7.319], [0.702, 5.405, 8.781], [7.497, 8.15, 0.854], [9.525, 0.256, 8.181], [2.419, 1.288, 5.298], [1.669, 7.059, 6.816], [0.784, 9.128, 4.009], [5.707, 3.34, 5.003], [0.118, 5.597, 0.741], [3.115, 4.95, 0.467], [8.652, 1.887, 0.558], [9.277, 7.128, 2.267], [2.655, 7.29, 4.482], [8.849, 9.819, 4.904], [5.016, 0.536, 5.849], [7.361, 10.202, 6.909], [5.026, 5.859, 9.612], [10.161, 1.177, 3.086], [0.151, 5.067, 6.153], [8.255, 1.767, 4.668], [3.983, 2.172, 0.082], [0.689, 8.863, 1.536], [6.218, 4.808, 7.445], [0.217, 0.167, 0.154], [4.515, 8.346, 7.968], [6.712, 5.071, 3.394], [2.805, 9.745, 5.867], [9.271, 10.066, 2.031], [7.1, 2.593, 2.646], [0.052, 10.425, 6.047], [3.885, 10.131, 3.223], [8.281, 5.165, 1.016], [7.02, 8.246, 9.03], [8.459, 10.145, 10.242], [1.758, 0.805, 2.503]], "Sn": [[6.517, 9.613, 10.646], [9.502, 8.56, 0.763], [1.331, 4.51, 10.488], [7.442, 3.408, 0.808], [7.262, 6.562, 2.07], [9.126, 6.275, 6.432], [8.652, 9.193, 8.403], [4.546, 7.223, 3.533], [6.907, 9.012, 5.143], [3.388, 7.898, 6.369], [7.895, 3.858, 8.02], [3.885, 6.816, 0.318], [0.878, 7.474, 8.608], [5.034, 3.797, 3.07], [7.842, 3.683, 4.307], [4.118, 0.66, 1.666], [3.523, 9.461, 9.351], [4.592, 4.159, 6.443], [2.362, 1.587, 9.852], [0.933, 1.992, 4.077], [4.664, 3.855, 9.936], [1.688, 0.184, 7.036]]}}, "structure_relaxed_by_dft": {"cubic_cell_side_angstrom": 10.767, "positions_angstrom": {"Ge": [[10.204, 5.561, 2.369], [3.746, 0.258, 4.7], [0.309, 10.759, 1.896], [10.342, 8.84, 5.251], [1.562, 7.96, 2.919]], "Hf": [[7.952, 0.693, 2.82], [9.04, 0.803, 6.217], [1.765, 5.411, 4.932], [5.721, 0.998, 7.59], [9.796, 1.386, 9.852], [6.051, 6.766, 7.953], [0.772, 3.624, 7.48]], "O": [[9.817, 7.193, 4.838], [3.104, 7.688, 2.061], [1.685, 9.362, 8.318], [5.566, 10.674, 9.236], [4.159, 1.941, 3.176], [2.928, 10.566, 0.165], [5.259, 6.463, 1.725], [0.669, 2.652, 0.013], [6.104, 0.265, 1.266], [3.91, 5.223, 3.956], [9.508, 4.287, 3.304], [10.703, 2.25, 5.973], [4.771, 8.599, 10.74], [10.054, 8.091, 9.68], [4.436, 6.19, 6.605], [6.701, 3.324, 9.685], [4.945, 8.429, 5.127], [7.314, 7.392, 6.351], [0.891, 6.292, 3.169], [2.483, 7.566, 9.858], [2.538, 4.062, 6.345], [2.485, 3.513, 9.068], [6.622, 7.684, 3.535], [8.355, 5.84, 8.261], [8.398, 4.399, 6.034], [5.428, 3.888, 1.113], [6.672, 10.44, 3.79], [4.757, 2.797, 7.981], [3.334, 0.535, 8.298], [0.947, 1.565, 8.328], [9.706, 3.161, 8.62], [9.964, 8.142, 7.17], [1.47, 3.855, 3.739], [7.513, 1.976, 7.309], [0.693, 5.409, 8.767], [7.52, 8.151, 0.852], [9.525, 0.263, 8.151], [2.39, 1.349, 5.286], [1.687, 7.053, 6.762], [0.8, 9.141, 3.993], [5.697, 3.348, 5.027], [0.078, 5.602, 0.76], [3.075, 4.951, 0.47], [8.602, 1.866, 0.615], [9.268, 7.078, 2.283], [2.684, 7.314, 4.467], [8.861, 9.798, 4.91], [5.032, 0.616, 5.815], [7.342, 10.191, 6.891], [5.003, 5.806, 9.585], [10.165, 1.166, 3.072], [0.14, 5.056, 6.182], [8.259, 1.759, 4.641], [3.851, 2.142, 0.155], [0.723, 8.859, 1.52], [6.215, 4.814, 7.424], [0.305, 0.234, 0.095], [4.539, 8.345, 7.943], [6.699, 5.055, 3.384], [2.876, 9.813, 5.839], [9.298, 10.071, 1.966], [7.045, 2.587, 2.663], [0.084, 10.422, 6.038], [3.859, 10.087, 3.221], [8.161, 5.16, 0.893], [7.035, 8.236, 9.02], [8.455, 10.187, 10.2], [1.78, 0.869, 2.458]], "Sn": [[6.531, 9.609, 10.634], [9.526, 8.494, 0.781], [1.29, 4.52, 10.481], [7.369, 3.389, 0.808], [7.26, 6.529, 2.034], [9.116, 6.257, 6.431], [8.649, 9.198, 8.385], [4.58, 7.195, 3.518], [6.914, 8.994, 5.116], [3.401, 7.953, 6.338], [7.868, 3.854, 8.039], [3.891, 6.794, 0.299], [0.891, 7.466, 8.573], [5.015, 3.748, 3.104], [7.812, 3.675, 4.319], [4.099, 0.618, 1.665], [3.557, 9.457, 9.331], [4.573, 4.171, 6.459], [2.219, 1.506, 9.94], [0.899, 2.042, 4.072], [4.573, 3.797, 9.939], [1.722, 0.202, 7.019]]}}, "run_times": ["melt and quench on the learned potential PET-MAD-S 1.6 (with VASP's single points, to correct its pressure), 6 runs (99 to 102 atoms): 3,122 to 4,733 s each on 16 vCPUs (AMD EPYC).", "r²SCAN+rVV10 relaxation in VASP, 6 runs (99 to 102 atoms): 658 to 5,388 s each on 16 vCPUs (AMD EPYC, Intel Xeon).", "r²SCAN response to a field in VASP, 4 runs (99 to 102 atoms): 1,119 to 2,655 s each on 16 vCPUs (AMD EPYC, Intel Xeon).", "r²SCAN+rVV10 force constants in VASP, 4 runs (99 to 102 atoms): 1,283 to 1,520 s each on 16 vCPUs (AMD EPYC, Intel Xeon).", "r²SCAN+rVV10 elastic constants in VASP, 6 runs (99 to 102 atoms): 2,081 to 3,079 s each on 16 vCPUs (AMD EPYC, Intel Xeon).", "HSE06 levels in VASP, 4 runs (99 to 102 atoms): 302 to 406 s each on 16 vCPUs (AMD EPYC).", "r²SCAN optical spectrum in VASP, 4 runs (99 to 102 atoms): 1,898 to 2,774 s each on 16 vCPUs (AMD EPYC, Intel Xeon)."]}